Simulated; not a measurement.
{"formula": "Cs2SnAsH", "space_group": "P2_1/m", "property": "band gap", "method": {"name": "HSE06, without phonons or spin–orbit coupling, but for the values that name the coupling", "program": "dft", "known_error": "In our tests on 150 semiconductors to which it gave 1 to 4 eV, HSE06 missed the measured gap by 0.3 eV on average, and was up to about 1 eV too narrow in ionic ones."}, "notes": ["HSE06's band edges were sought on its k-mesh, at points where the ground state's bands lie at or near their edges, and where its own levels pointed to a narrower gap. So a place that symmetry doesn't fix is usually taken from those bands, and is only rough.", "The change that spin–orbit coupling makes to the gap is from HSE06 made self-consistent with it.", "Coordinates of k are in the reciprocal axes of the conventional cell."], "structure": {"cell": {"a": 7.196, "b": 4.229, "c": 11.377, "beta": 99.56}, "sites": [["Cs", "2e", 0.2074, 0.25, 0.4026], ["Cs", "2e", 0.7189, 0.25, 0.9438], ["Sn", "2e", 0.6889, 0.25, 0.3028], ["As", "2e", 0.1564, 0.25, 0.795], ["H", "2e", 0.4581, 0.25, 0.2048]], "relaxed_in": "r²SCAN+rVV10", "starting_structure": "a calculated one from the Alexandria database"}, "values": {"band_gap_eV": 1.16, "gap_type": "direct", "valence_top_at": "near k = (0.36, 0, −0.42)", "conduction_bottom_at": "near k = (0.36, 0, −0.42)", "least_direct_gap_eV": 1.16, "band_gap_with_spin_orbit_eV": 1.14, "least_direct_gap_with_spin_orbit_eV": 1.14}, "ground_state": {"method": "r²SCAN+rVV10", "program": "dft", "energy_above_hull_meV_per_atom": 1, "band_gap_eV": 0.83, "band_gap_with_spin_orbit_eV": 0.83, "magnetic_order": "none"}, "run_times": {"this_property": ["HSE06 single point with band energies, 2 runs (10 atoms): 6 s (12 k-points, bands at 2 k-points) and 43 s (48 k-points, bands at 6 k-points) on 16 vCPUs.", "HSE06+SOC single point with band energies (10 atoms, 12 k-points, bands at 2 k-points): 29 s on 16 vCPUs (AMD EPYC).", "Together these used 21 vCPU-minutes."]}}